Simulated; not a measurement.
{"formula": "AgGaSe2", "space_group": "I-42d", "property": "the elastic constants, and the bulk, shear and Young's moduli", "method": {"name": "small strains, starting from the crystal as relaxed in revPBE", "program": "our DFT code", "run_in": "revPBE", "as_run": ["Our DFT code strained the relaxed crystal, in revPBE."], "in_general": "The cell is strained slightly along each independent direction, its atoms are relaxed, and the elastic constants are read from the stresses, in the ground state's own method and magnetic order. The moduli are Hill's means for a dense polycrystal at 0 K. They say how a perfect crystal gives at first, and nothing of when it yields or breaks. Our DFT code, VASP or ABINIT gives the forces and stresses, and our own scripts fit the constants to them. Outside our DFT code they also relax the atoms, and they correct VASP's stress for its cutoff."}, "notes": ["Our DFT code strained the relaxed crystal, in revPBE."], "structure": {"cell": {"a": 6.118, "c": 11.346}, "sites": [["Ag", "4a", 0, 0, 0], ["Ga", "4b", 0, 0, 0.5], ["Se", "8d", 0.2809, 0.25, 0.125]], "relaxed_in": "revPBE", "starting_structure": "a measured one from the Crystallography Open Database"}, "values": {"bulk_modulus_in_GPa": 45, "shear_modulus_in_GPa": 17, "Young's_modulus_in_GPa": 46}, "notes_on_the_results": {"notes": ["Elastic constants in GPa (atoms relaxed under strains of about 1%, x along a and y in the plane of a and b): C₁₁ = 61.8, C₁₂ = 37.0, C₁₃ = 37.3, C₃₃ = 55.8, C₄₄ = 22.8, C₆₆ = 24.6.", "A polycrystal, by Hill's mean: bulk modulus 44.7 GPa, shear modulus 17.4 GPa, Young's modulus 46.2 GPa, Poisson's ratio 0.33."]}, "run_times": {"this_calculation": ["Our DFT code, revPBE relaxation in a fixed cell for the elastic constants, 5 runs (8 atoms, 11×11×11 k-mesh): from 17 s (1 step) to 5.0 min (6 steps) on 16 vCPUs, summing to 12 min.", "Our DFT code, revPBE single point for the elastic constants (8 atoms, 11×11×11 k-mesh): 50 s on 4 vCPUs (Intel Xeon).", "Together these used 3.2 vCPU-hours."]}}